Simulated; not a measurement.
{"formula": "Ta5Nb5Ir2", "space_group": "C2/m", "property": "plasma frequency and Fermi velocity", "method": {"name": "r²SCAN", "program": "The DFT code and BoltzTraP2 26.3.1", "known_error": "In our tests on 28 metals, its plasma frequencies missed the measured ones by 13% in the median and were mostly too high, most of all in the magnets Fe and FeSn, at 1.7 and 2.6 times the measured."}, "notes": ["BoltzTraP2 interpolated the bands from 2046 irreducible k-points. The sums over the Fermi surface are at 300 K, without spin–orbit coupling. The plasma frequency is Drude's, unscreened. All electrons are taken to have one mean free path λ, which isn't calculated. Correlations that make electrons heavier are left out."], "structure": {"cell": {"a": 13.839, "b": 4.596, "c": 7.994, "beta": 125.47}, "sites": [["Ta", "2a", 0, 0, 0], ["Ta", "4i", 0.0858, 0, 0.4202], ["Ta", "4i", 0.1662, 0, 0.8371], ["Nb", "2d", 0, 0.5, 0.5], ["Nb", "4i", 0.2499, 0, 0.2566], ["Nb", "4i", 0.4177, 0, 0.0865], ["Ir", "4i", 0.3335, 0, 0.6683]], "relaxed_in": "r²SCAN", "starting_structure": "a calculated one from the Alexandria database"}, "values": {"plasma_frequency_eV": 4.13, "rms_fermi_velocity_1e5_m_per_s": 4.8, "resistivity_times_mean_free_path_1e-16_ohm_m2": 14.7, "lowest_plasma_frequency_eV": 3.97, "highest_plasma_frequency_eV": 4.4, "resistivity_times_mean_free_path_along_best_axis_1e-16_ohm_m2": 13.0, "resistivity_times_mean_free_path_along_worst_axis_1e-16_ohm_m2": 15.9}, "ground_state": {"method": "r²SCAN", "program": "dft", "energy_above_hull_meV_per_atom": 79, "magnetic_order": "none"}, "notes_on_the_results": {"notes": ["The plasma frequency is 4.40 eV normal to the ab plane, 4.03 along a and 3.97 along b, with a root mean square of 4.13. On their own k-mesh, these sums have 0.49 states per eV and atom at the Fermi level.", "The resistivity times λ is 13.0 × 10⁻¹⁶ Ω m² at 3° from the normal to the ab plane, 15.4 at 3° from a and 15.9 along b, with a harmonic mean of 14.7."]}, "run_times": {"this_property": ["r²SCAN single point with band energies, 8 runs (12 atoms, 240 k-points): from 16 s (bands at 270 k-points) to 52 s (bands at 1,023 k-points) on 16 vCPUs, summing to 3.6 min.", "BoltzTraP2, band interpolation and Boltzmann transport, 4 runs (12 atoms, 8 bands): from 5 s (270 irreducible k-points) to 29 s (2,046 irreducible k-points) on 4 vCPUs (AMD EPYC), summing to 48 s.", "Together these used 62 vCPU-minutes."]}}